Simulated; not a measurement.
{"film": "amorphous Ga₂O₃", "guest": "Bi", "charge": "+3", "method": "Plane-wave PAW DFT in our DFT code, at Γ, in fixed periodic cells with one added atom of the guest. Many starts were proposed by a learned potential, and r²SCAN found every structure here, with a cutoff of 330 eV, coarse grids and a held total spin. Energies are single points at those structures, with a free spin and the program's search for lower electronic states, in r²SCAN, r²SCAN+rVV10 and PBEsol at 570 eV, and in HSE06 and DD-PBE0 at 510 eV. (The cutoffs are smooth, and the program's warnings quote their upper ends, 10% higher.) Another method may prefer another site, spin or path than r²SCAN's. DD-PBE0 is PBE0 with 1/ε∞ of exact exchange, here 0.29. A full shell with a wide gap was tested for a magnetic state only in r²SCAN. There is no spin–orbit coupling, and no thermal or zero-point term. A cell's highest filled and lowest empty Kohn–Sham levels are given where they lie at the guest, shifted for its images, which can put them outside the gap.", "cells": "The film is modelled by 6 periodic cells, with no surface, which were chosen from 8 for a low energy and a wide gap. First the learned potential PET-MAD-S 1.6 quenched them from the melt at a median rate of about 50 K/ps, with springs to keep hot anions from pairing. r²SCAN, in an earlier build of our DFT code, then aged each by keeping whichever of over 100 local disturbances lowered it, and r²SCAN+rVV10 relaxed it to zero stress. This record uses 2 of them.", "check_against_measurements": "This film and charge haven't been checked. In the method's main check, which it missed, singly charged ions' barriers in SiO₂ and As₂Se₃ were about a quarter too low. Six looser comparisons were from 56% too low to 31% too high, and four disputed or doubtful measurements were missed by factors of 2 to 9.", "known_errors": "Cells' barriers scatter by a median 21% of their mean. A missed chain leaves a barrier too high, and a missed site too low. Searched twice as hard from another seed, 11 barriers under 2.8 eV moved by a mean of 7% (37% at worst). Higher ones are usually too high: 11 moved by a mean of 12% (39% at worst), mostly downwards. The RPA, at r²SCAN's structures, differed from 113 full shells' barriers by a mean of 4%, and VASP's r²SCAN from 14 barriers by 1%. In cells four times as large, 9 barriers at charge +1 moved by a mean of 1.4%, and 3 other saddles weren't found again. Real films have rarer and deeper traps, and other defects, than a few small cells do.", "film_alone": {"atoms_in_a_cell": {"Ga": 42, "O": 63}, "density_g_per_cm3": 5.33, "r²SCAN_permittivity_at_Γ_as_a_median_of_three_cells": {"static": 11.27, "optical": 3.47}, "gap_at_Γ_eV": {"r²SCAN": 2.6, "r²SCAN+rVV10": 2.55, "PBEsol": 1.95, "HSE06": 3.78, "DD-PBE0": 4.93}}, "definitions": "A cell's barrier is the highest top on the lowest chain of hops found that takes the guest from its lowest site to a site at least 10 Å away, and counts from the lowest site. The search, in r²SCAN, pulled the guest from the low sites in many directions, ran elastic bands between some of them, converged the saddles that mattered, and relaxed to both sides of each. The other methods were run only at the first site and r²SCAN's one or two highest tops, so they can miss their own highest. It's that atom's own barrier, with no field and no other defect. The charge is the whole cell's, and the barrier has no correction for its images. The film's strain energy is that of its atoms as they stand, with the guest taken away, over the untouched film. Its lasting change compares the last site with the first, each emptied and relaxed. Two of the film's atoms count as bonded up to 0.33 Å over their covalent radii's sum, unless both are Si, Ge, B or P and they share two or more N, O or C neighbours. A bond is listed as broken or made only if their distance also changes by over 0.5 Å, and a metal's contacts with metals, Si or Ge aren't listed.", "this_charge's_mean_energy_over_the_stablest_at_mid-gap_eV": {"r²SCAN": 0.0, "HSE06": 0.0}, "methods_spread_percent_of_r²SCAN's": 6, "methods_agree_on_the_cells'_order": true, "rates": {"about": "log₁₀ of the rate a second of such a move, from each method's mean barrier, with an assumed prefactor of 10¹³ a second, no field, and the film and the charge unchanged. An error of 0.2 eV is 1.5 powers of ten at 400 °C.", "100 °C": {"r²SCAN": -44.5, "r²SCAN+rVV10": -45.1, "PBEsol": -41.4, "HSE06": -43.2, "DD-PBE0": -42.9, "r²SCAN's_slowest_and_fastest_cells": [-58.9, -30.2]}, "400 °C": {"r²SCAN": -18.9, "r²SCAN+rVV10": -19.2, "PBEsol": -17.2, "HSE06": -18.1, "DD-PBE0": -18.0, "r²SCAN's_slowest_and_fastest_cells": [-26.9, -11.0]}}, "by_cell": {"cell 1": {"search": "13 paths that a learned potential proposed, 430 pulls and 16 bands met 213 sites and 62 converged saddles, in 21,260 force calls, of which the last 9,411 gained little or nothing.", "r²SCAN": {"lowest_site": {"film's_bonds_changed": {"broken": {"Ga–O": 6}, "made": {"Ga–O": 3}}, "neighbours_Å": "O 2.14, O 2.19, O 2.25, O 2.38, O 2.71", "guest's_Bader_charge_e": 1.98, "cell's_moment_μB": 0, "film's_strain_energy_eV": 4.9}, "highest_top": {"distance_from_the_lowest_site_Å": 6.2, "film's_bonds_changed_since_then": {"broken": {"Ga–O": 5}, "made": {"Ga–O": 6}}, "neighbours_Å": "O 2.08, O 2.19, O 2.44, O 2.54, O 2.60, Ga 2.70", "guest's_Bader_charge_e": 1.92, "cell's_moment_μB": 0, "film's_strain_energy_eV": 7.11, "atoms_within_3.6_Å_of_the_guest_xyz": "O 0.68 -0.15 1.96; O 1.52 1.54 -0.33; O 1.77 -0.87 -1.42; O -1.05 2.22 -0.64; O -0.54 0.55 -2.48; Ga -2.37 0.90 -0.93; O -2.56 0.48 0.95; O 0.20 -2.76 -0.47; O -1.69 -1.93 1.23; Ga 2.84 0.20 -0.22; O -2.43 -0.95 -1.23; Ga -0.43 -1.57 2.53; Ga 0.59 2.60 -1.66; Ga 1.13 -0.08 -3.00; Ga -1.66 -2.69 -0.62; Ga 2.24 -2.66 -0.75"}, "hops": [{"top_eV": 4.48, "neighbours_at_the_top_Å": "O 2.17, O 2.17, O 2.18, O 2.38", "next_site_eV": 1.8, "neighbours_there_Å": "O 2.15, O 2.21, O 2.28, O 2.49, O 2.62", "guest_moves_Å": 4.1, "film's_largest_move_Å": 2.2, "lesser_sites_passed": 7}, {"top_eV": 2.93, "neighbours_at_the_top_Å": "O 2.14, O 2.21, O 2.22, O 2.69", "next_site_eV": 0.75, "neighbours_there_Å": "O 2.14, O 2.20, O 2.27, O 2.35", "guest_moves_Å": 2.8, "film's_largest_move_Å": 1.1, "lesser_sites_passed": 1}, {"top_eV": 4.32, "neighbours_at_the_top_Å": "O 2.07, O 2.14, O 2.24, O 2.58", "next_site_eV": 2.11, "neighbours_there_Å": "O 2.10, O 2.11, O 2.25, O 2.48", "guest_moves_Å": 1.2, "film's_largest_move_Å": 1.6, "lesser_sites_passed": 3}, {"top_eV": 5.32, "neighbours_at_the_top_Å": "O 2.08, O 2.19, O 2.44, O 2.54, O 2.60, Ga 2.70", "next_site_eV": 2.74, "neighbours_there_Å": "O 2.26, O 2.28, O 2.30, O 2.38, O 2.44, O 2.47, O 2.52, O 2.58", "guest_moves_Å": 6.9, "film's_largest_move_Å": 1.1, "lesser_sites_passed": 7}, {"top_eV": 4.09, "neighbours_at_the_top_Å": "O 2.20, O 2.22, O 2.26, O 2.42, O 2.42, O 2.49, O 2.60, O 2.60", "next_site_eV": 2.64, "neighbours_there_Å": "O 2.16, O 2.27, O 2.36, O 2.46, O 2.56, O 2.56, O 2.57, O 2.71", "guest_moves_Å": 0.4, "film's_largest_move_Å": 2.2, "lesser_sites_passed": 2}, {"top_eV": 4.69, "neighbours_at_the_top_Å": "O 2.19, O 2.23, O 2.38, O 2.43, O 2.47, O 2.62, Ga 2.79", "next_site_eV": 0.0, "neighbours_there_Å": "O 2.14, O 2.19, O 2.25, O 2.38, O 2.71", "guest_moves_Å": 4.6, "film's_largest_move_Å": 1.3, "lesser_sites_passed": 1}], "film's_bonds_changed_at_the_end": "none", "lasting_change_in_the_film_eV": 0.0}}, "cell 2": {"search": "12 paths that a learned potential proposed, 301 pulls and 12 bands met 249 sites and 71 converged saddles, in 18,693 force calls, of which the last 2,384 gained little or nothing.", "r²SCAN": {"lowest_site": {"film's_bonds_changed": {"broken": {"Ga–O": 23}, "made": {"Ga–O": 25}}, "neighbours_Å": "O 2.19, O 2.20, O 2.35, O 2.63", "guest's_Bader_charge_e": 2.01, "cell's_moment_μB": 0, "film's_strain_energy_eV": 4.77}, "highest_top": {"distance_from_the_lowest_site_Å": 5.3, "film's_bonds_changed_since_then": {"broken": {"Ga–O": 22}, "made": {"Ga–O": 17}}, "neighbours_Å": "O 2.14, O 2.16, O 2.19, O 2.52, Ga 2.91", "guest's_Bader_charge_e": 1.92, "cell's_moment_μB": 0, "film's_strain_energy_eV": 6.0}, "hops": [{"neighbours_at_the_top_Å": "O 2.27, O 2.28, O 2.31, O 2.45, O 2.51", "neighbours_there_Å": "O 2.21, O 2.32, O 2.32, O 2.42, O 2.59", "guest_moves_Å": 0.7, "film's_largest_move_Å": 1.2, "lesser_sites_passed": 2}, {"top_is": "the highest point of a pull or a band, as no saddle converged", "neighbours_at_the_top_Å": "O 2.20, O 2.21, O 2.41, O 2.47, O 2.52, O 2.61, Ga 2.78", "neighbours_there_Å": "O 2.19, O 2.26, O 2.27, O 2.40, O 2.59, O 2.64", "guest_moves_Å": 4.8, "film's_largest_move_Å": 2.3, "lesser_sites_passed": 8}, {"neighbours_at_the_top_Å": "O 2.14, O 2.16, O 2.19, O 2.52, Ga 2.91", "neighbours_there_Å": "O 2.16, O 2.24, O 2.28, O 2.42, O 2.42", "guest_moves_Å": 3.0, "film's_largest_move_Å": 1.6, "lesser_sites_passed": 3}, {"neighbours_at_the_top_Å": "O 2.10, O 2.15, O 2.25, O 2.55, Ga 2.84", "neighbours_there_Å": "O 2.10, O 2.16, O 2.18, O 2.48", "guest_moves_Å": 3.9, "film's_largest_move_Å": 1.2, "lesser_sites_passed": 4}, {"neighbours_at_the_top_Å": "O 2.17, O 2.38, O 2.41, O 2.50, O 2.63, O 2.71", "neighbours_there_Å": "O 2.15, O 2.27, O 2.34, O 2.36, O 2.61", "guest_moves_Å": 0.9, "film's_largest_move_Å": 1.7, "lesser_sites_passed": 3}, {"top_is": "the highest point of a pull or a band, as no saddle converged", "neighbours_at_the_top_Å": "O 2.13, O 2.23, O 2.31, O 2.35", "neighbours_there_Å": "O 2.20, O 2.23, O 2.24, O 2.29, O 2.55, O 2.66", "guest_moves_Å": 3.7, "film's_largest_move_Å": 3.0, "lesser_sites_passed": 1}], "film's_bonds_changed_at_the_end": {"broken": {"Ga–O": 20}, "made": {"Ga–O": 17}}, "lasting_change_in_the_film_eV": 0.18}}}, "run_times": ["further relaxations at one charge, in r²SCAN at the searches' cutoff, in our DFT code, 2 runs (106 atoms): 57 to 74 s each on one H100.", "a stretch of the search for hops, in r²SCAN at the searches' cutoff, in our DFT code, 5 runs (106 atoms): 312 to 1,244 s each on one H100.", "searches for saddles and their ends with a learned potential, and not DFT, 4 runs (106 atoms): 274 to 517 s each on one shared H100.", "saddles from proposed paths, in r²SCAN at the searches' cutoff, in our DFT code, 2 runs (106 atoms): 230 to 266 s each on one H100.", "bands that could complete a lower chain, in r²SCAN at the searches' cutoff, in our DFT code (106 atoms): 27 s on one H100.", "single points in r²SCAN, with the search for lower states, in our DFT code, 8 runs (105 to 106 atoms): 158 to 474 s each on 8 vCPUs (AMD EPYC 9755).", "single points in r²SCAN, then r²SCAN+rVV10, then PBEsol, with the search for lower states, in our DFT code, 5 runs (106 atoms): 91 to 140 s each on 8 vCPUs (AMD EPYC 9755).", "single points in HSE06, then DD-PBE0, with the search for lower states, in our DFT code, 5 runs (106 atoms): 14 to 29 s each on one H100.", "relaxations of the film with the guest taken out, in r²SCAN at the searches' cutoff, in our DFT code, 2 runs (105 atoms): 330 to 472 s each on 4 vCPUs (AMD EPYC 9755)."]}